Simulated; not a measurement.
{"what": "Modifying a surface, as before an etch: O replaced by 2 Cl, on bare tetragonal SrTiO₃(001), SrO-ended", "coverage": "6 exchanges in the cell, which is 5.0 per nm², or 3/2 for each (1×1) cell of the unreconstructed face (a tetragonal cell, with twice the cubic one's area)", "series": "The coverage changes, through 1, 3, 6 and 9 in the cell.", "method": "Plane-wave PAW DFT in our DFT code, with a smooth cutoff centred on 570 eV, a Γ-centred 2×2 mesh, a dipole correction, and Gaussian smearing of 0.02 eV, extrapolated to zero. Slabs and gases were relaxed in r²SCAN+rVV10. RPBE, rev-vdW-DF2 and HSE06 are single points on the r²SCAN+rVV10 structures and lattice, and of those only rev-vdW-DF2 has dispersion. The cell keeps the untreated lattice, so a modified layer can be strained. Energies have no zero-point, thermal or spin–orbit terms, and none is a barrier. Each slab's energy had a search for lower electronic states, spin-polarised ones included (a lighter one in HSE06). Each gas is the lowest of a few shapes, in each functional's own lowest spin, which needn't be the measured ground state.", "starting_surface": "Sr₂₄Ti₁₆O₅₆, over 121.1 Å². The slab was cut from the bulk crystal, with 5 planes, of which the lowest 2 are held. Its back is bare and relaxed. This slab is the plain cut of the crystal's low-temperature form, and leaves out any reconstruction of the real face.", "search": "Basin hopping with short anneals, on the learned potentials PET-MAD-XS and PET-MAD-S (1.6), which have no spin, tried 13,820 structures, with the added atoms on the surface, in its bonds and beneath it. From the lowest, 400 more were tried on another learned potential. The lowest structures at a lower coverage (repeated at other sites) and with other added elements were also tried here, first on a learned potential. The surface's own atoms could move, but none was added or lost beyond the exchange, which fixes only the net composition. A structure didn't count if a molecule had come off, if two like added atoms had bonded, if one lay among the held atoms, or if it stood over 6 Å above the starting top. DFT calculated 20 of them and relaxed 17, with PET-MAD-S choosing the optimiser's steps. The lowest in this cell needn't be the real surface's form, nor one that it can reach.", "known_errors": "This surface's values haven't been checked against measurements. On elemental metals, r²SCAN+rVV10 overbound 14 measured adatoms by a mean 12% of their bonds (0.41 eV), and RPBE erred by 5%. Against nine measured enthalpies of reactions among main-group gases, the bare electronic energies were off by a mean 2% (0.16 eV) in r²SCAN+rVV10, 8% in RPBE, 5% in rev-vdW-DF2 and 2% in HSE06. Against four of tungsten's fluorides, which also lack spin–orbit coupling, r²SCAN+rVV10 overbound by a mean 7% (0.9 eV). Removal energies haven't been checked against measurements, and aren't etch rates. They can jump by several eV between coverages, with how well the hole heals. Of about 1,600 whose remaining atoms another calculation also reached, a fifth were over 10% lower with the rest in its lowest known form. RPBE's removal energies can be far below the others'. In one test each on Si, TiN and HfO₂, relaxing the slabs in RPBE at its own volume raised them by 1, 5 and 19% (up to 0.65 eV), which closed under a fifth of that difference. A second search, twice as hard and from another seed, ended over 0.05 eV a cell above or below the first in 3 of 78 plain overlayers, and in 33 of 76 rebuilt layers. Those 33 differed by a median 3% of the mean reaction energy (0.04 eV), and four by over 10%. On the same structures and one k-point, VASP differed from our DFT code by a mean 0.7% in both 173 reaction energies (0.01 eV) and 100 removal energies (0.03 eV). Lower structures can still have been missed. A rebuilt layer's shift of levels depends on the structure that its search ended in, which all the methods share. In 76 such layers a second search moved it by a mean 22% (0.24 eV) in r²SCAN+rVV10, and by up to 2 eV, with a change of sign. It moved 78 plain overlayers' shifts by a mean 4%, and seven of those by 0.05 to 0.5 eV.", "lowest_structure_in_r²SCAN+rVV10": "Back bonds broken in the cell, besides those of the atoms that were exchanged: 14. Added atoms that lie beneath a neighbour: 4. Atoms other than H, N, O, S and halogens that lie over 1.2 Å from the starting places that they best match: 3 Sr (up to 5.1 Å; 3 lifted by over 1.5 Å, and at most 3.8).", "reaction_energies_eV (negative is downhill)": [{"reaction": "O(surface) + 2 HCl(g) → 2 Cl(surface) + H₂O(g)", "mean_from_the_starting_surface": {"r²SCAN+rVV10": -2.52, "RPBE": -2.18, "rev-vdW-DF2": -2.33, "HSE06": -2.43}, "methods_on_its_sign": "they agree", "mean_from_3_to_6_in_the_cell": {"r²SCAN+rVV10": -1.92, "RPBE": -1.49, "rev-vdW-DF2": -1.76, "HSE06": -1.78}}, {"reaction": "O(surface) + Cl₂(g) → 2 Cl(surface) + 1/2 O₂(g)", "mean_from_the_starting_surface": {"r²SCAN+rVV10": -1.96, "RPBE": -1.63, "rev-vdW-DF2": -1.63, "HSE06": -1.77}, "methods_on_its_sign": "they agree"}], "taking_off_an_atom": {"about": "The energy to take one atom of the surface into the gas, alone or with ligands from within 5 Å. PET-MAD-S ranked up to 12 unlike atoms that have enough within that reach, mostly with only their own and the nearest others, and DFT relaxed what the easiest of those left behind. That had no further search, so each value is an upper bound on its reaction's energy in this cell. A lone atom was taken from a modified site. Bonds and moves are net changes, since a like atom can drop into the hole. Only these products were tried.", "from_this_surface": [{"leaves_as": "SrCl₂(g)", "its_unpaired_electrons_in_r²SCAN+rVV10": 0, "energy_eV": {"r²SCAN+rVV10": 3.28, "RPBE": 1.95, "rev-vdW-DF2": 3.03, "HSE06": 2.54}, "methods_on_the_sign": "they agree", "bonds_cut": {"Sr–Cl": 5}, "its_ligands": "It had 2 of its 2 ligands already.", "atoms_tried": 8, "largest_move_of_the_rest_Å": 0.46}, {"leaves_as": "TiCl₄(g)", "its_unpaired_electrons_in_r²SCAN+rVV10": 0, "energy_eV": {"r²SCAN+rVV10": 7.76, "RPBE": 4.32, "rev-vdW-DF2": 6.9, "HSE06": 6.27}, "methods_on_the_sign": "they agree", "bonds_cut": {"Ti–O": 5, "Ti–Cl": 2, "Sr–Cl": 10}, "net_bonds_gained_by_the_rest": {"Sr–O": 2, "Ti–Cl": -1}, "its_ligands": "It had 1 of its 4 ligands, but by the net change it left 1 of those behind, and took 4 from other atoms.", "atoms_tried": 8, "largest_move_of_the_rest_Å": 5.78}]}, "the_modified_layer": {"about": "All in r²SCAN+rVV10, as means over each group. For the surface's own atoms, two numbers are the values before and after the modification. Bonds are judged by distance. A back bond joins two of the starting surface's atoms, other than H and terminal groups, and counts as broken once it's 25% longer or another atom has gone into it. ICOHP (more negative for a stronger covalent bond, and not a bond energy) and the bond order ICOBI come from our DFT code's own, still provisional projection, and compare only between bonds of the same elements. Bader's charges are left out where their basins are in doubt. Löwdin's depend on the projection, and show only trends.", "added_atoms": [{"atoms": "4 Cl, bonded to 3 Sr and 1 Ti", "height_over_those_Å": 1.16, "Bader_charge_e": -0.77, "Löwdin_charge_e": -0.59, "Cl–Ti": {"length_Å": 2.648, "range_Å": [2.61, 2.7], "ICOHP_eV": -1.83, "ICOBI": 0.29}, "Cl–Sr": {"length_Å": 2.9, "range_Å": [2.82, 3.05], "ICOHP_eV": -0.86, "ICOBI": 0.1}}, {"atoms": "2 Cl, bonded to 3 Sr", "height_over_those_Å": 0.99, "Bader_charge_e": -0.81, "Löwdin_charge_e": -0.74, "Cl–Sr": {"length_Å": 2.897, "range_Å": [2.83, 2.98], "ICOHP_eV": -0.98, "ICOBI": 0.14}}, {"atoms": "2 Cl, bonded to 2 Sr", "height_over_those_Å": 1.23, "Bader_charge_e": -0.81, "Löwdin_charge_e": -0.75, "Cl–Sr": {"length_Å": 2.789, "range_Å": [2.76, 2.82], "ICOHP_eV": -1.29, "ICOBI": 0.19}}, {"atoms": "1 Cl, bonded to 2 Sr, with at least one of those over 0.6 Å above it", "height_over_those_Å": 1.03, "Bader_charge_e": -0.81, "Löwdin_charge_e": -0.75, "Cl–Sr": {"length_Å": 2.791, "range_Å": [2.74, 2.85], "ICOHP_eV": -1.31, "ICOBI": 0.19}}, {"atoms": "1 Cl, bonded to 3 Sr and 1 Ti, with at least one of those over 0.6 Å above it", "height_over_those_Å": 0.54, "Bader_charge_e": -0.78, "Löwdin_charge_e": -0.6, "Cl–Ti": {"length_Å": 2.606, "ICOHP_eV": -2.0, "ICOBI": 0.31}, "Cl–Sr": {"length_Å": 2.996, "ICOHP_eV": -0.77, "ICOBI": 0.1}}, {"atoms": "1 Cl, bonded to 3 Sr, with at least one of those over 0.6 Å above it", "height_over_those_Å": 0.98, "Bader_charge_e": -0.82, "Löwdin_charge_e": -0.75, "Cl–Sr": {"length_Å": 2.935, "range_Å": [2.89, 2.99], "ICOHP_eV": -0.96, "ICOBI": 0.14}}, {"atoms": "1 Cl, bonded to 4 Sr and 1 Ti, with at least one of those over 0.6 Å above it", "height_over_those_Å": -0.09, "Bader_charge_e": -0.8, "Löwdin_charge_e": -0.63, "Cl–Ti": {"length_Å": 2.715, "ICOHP_eV": -1.56, "ICOBI": 0.23}, "Cl–Sr": {"length_Å": 3.112, "range_Å": [2.98, 3.42], "ICOHP_eV": -0.63, "ICOBI": 0.08}}], "lowest_and_highest_added_atom_over_the_starting_top_Å": [0.56, 3.8], "mean_distance_to_the_nearest_like_added_atom_Å": {"Cl": 3.56}, "the_surface's_atoms": [{"atoms": "1 Sr, bonded to 3 Cl of the added atoms", "rise_Å": 0.17, "Bader_charge_e": [1.61, 1.6], "change_of_Löwdin_charge_e": -0.05, "back_bonds_an_atom": {"before": 6.0, "kept": 5.0, "lost_in_the_exchange": 1.0, "new": {"O": 1.0}}, "kept_back_bonds": {"to": "O", "length_Å": [2.65, 2.69], "ICOHP_eV": [-0.6, -0.56], "ICOBI": [0.082, 0.066]}}, {"atoms": "3 Sr, bonded to 4 Cl of the added atoms", "rise_Å": 0.12, "Bader_charge_e": [1.61, 1.6], "change_of_Löwdin_charge_e": -0.05, "back_bonds_an_atom": {"before": 6.7, "kept": 4.3, "lost_in_the_exchange": 2.3, "new": {"O": 0.3}}, "kept_back_bonds": {"to": "O", "length_Å": [2.633, 2.656], "ICOHP_eV": [-0.58, -0.59], "ICOBI": [0.077, 0.069]}}, {"atoms": "1 lifted Sr, bonded to 4 Cl of the added atoms", "rise_Å": 2.28, "Bader_charge_e": [1.61, 1.66], "change_of_Löwdin_charge_e": -0.01, "back_bonds_an_atom": {"before": 7.0, "kept": 1.0, "broken": 4.0, "lost_in_the_exchange": 2.0}, "kept_back_bonds": {"to": "O", "length_Å": [2.759, 2.392], "ICOHP_eV": [-0.73, -1.17], "ICOBI": [0.114, 0.153]}}, {"atoms": "1 Sr, bonded to 5 Cl of the added atoms", "rise_Å": 0.23, "Bader_charge_e": [1.61, 1.6], "change_of_Löwdin_charge_e": -0.07, "back_bonds_an_atom": {"before": 6.0, "kept": 4.0, "lost_in_the_exchange": 2.0}, "kept_back_bonds": {"to": "O", "length_Å": [2.622, 2.658], "ICOHP_eV": [-0.56, -0.6], "ICOBI": [0.074, 0.071]}}, {"atoms": "2 lifted Sr, bonded to 5 Cl of the added atoms", "rise_Å": 3.15, "Bader_charge_e": [1.61, 1.64], "change_of_Löwdin_charge_e": -0.04, "back_bonds_an_atom": {"before": 7.0, "kept": 0.5, "broken": 5.0, "lost_in_the_exchange": 1.5}, "kept_back_bonds": {"to": "O", "length_Å": [2.754, 2.491], "ICOHP_eV": [-0.74, -0.96], "ICOBI": [0.114, 0.117]}}, {"atoms": "6 Ti, bonded to 1 Cl of the added atoms", "rise_Å": -0.12, "Bader_charge_e": [2.32, 2.29], "change_of_Löwdin_charge_e": 0.0, "back_bonds_an_atom": {"before": 6.0, "kept": 5.0, "lost_in_the_exchange": 1.0}, "kept_back_bonds": {"to": "O", "length_Å": [1.957, 1.927], "ICOHP_eV": [-4.44, -4.88], "ICOBI": [0.62, 0.742]}}], "broken_back_bonds_in_the_cell": 14}, "levels_eV": {"about": "The edges are the highest filled and lowest empty levels on the mesh, from the vacuum over the top face. The whole slab's are often states of its untreated back, so the upper half's take only levels with a third or more of their weight above about the starting slab's middle, and can jump by 1 eV or more as a level crosses that share. They are a thin slab's, which may be surface states, and aren't the bulk's ionisation energy or electron affinity.", "edges": {"r²SCAN+rVV10": {"before": {"whole_slab": [-4.13, -1.73], "upper_half": [-4.13, -1.73]}, "after": {"whole_slab": [-6.76, -5.13], "upper_half": [-6.76, -4.58]}}, "HSE06": {"before": {"whole_slab": [-4.77, -1.25], "upper_half": [-4.77, -1.25]}, "after": {"whole_slab": [-7.36, -4.69], "upper_half": [-7.36, -4.16]}}}, "rise_of_the_vacuum_level_over_the_held_atoms'_potential": {"r²SCAN+rVV10": 3.44, "RPBE": 3.37, "rev-vdW-DF2": 3.26, "HSE06": 3.49}}, "other_structures": {"others_that_r²SCAN+rVV10_relaxed_to_within_0.01_to_0.2_eV_a_cell": 6, "some_with_other_sites_or_bonds (which needn't be the next lowest)": [{"r²SCAN+rVV10_energy_above_this_one_eV_a_cell": 0.05, "added_atoms": "2 Cl bonded to 2 Sr; 2 Cl bonded to 3 Sr; 2 Cl bonded to 3 Sr and 1 Ti; 2 Cl bonded to 3 Sr and 1 Ti, with at least one of those over 0.6 Å above it; 1 Cl bonded to 2 Sr and 1 Ti; 1 Cl bonded to 2 Sr, with at least one of those over 0.6 Å above it; 1 Cl bonded to 3 Sr, with at least one of those over 0.6 Å above it; 1 Cl bonded to 4 Sr and 1 Ti, with at least one of those over 0.6 Å above it. Broken bonds of the surface's own: 17."}]}, "structure": {"about": "Relaxed in r²SCAN+rVV10, in Cartesian Å, and without its 40 deepest atoms.", "cell": [[11.005, 0.0, 0.0], [0.0, 11.005, 0.0], [0.0, 0.0, 27.0]], "added": ["Cl 3.18 5.08 13.63", "Cl 5.77 7.81 13.27", "Cl 5.85 2.12 12.69", "Cl 8.54 5.24 12.68", "Cl 0.41 8.24 12.61", "Cl 3.52 10.32 12.51", "Cl 5.33 5.53 10.51", "Cl 2.75 2.77 10.47", "Cl 10.95 0.06 10.45", "Cl 0.22 5.49 10.42", "Cl 8.30 2.55 10.41", "Cl 8.11 8.47 10.40"], "others": ["Sr 5.93 4.91 13.43", "Sr 3.03 7.47 12.15", "Sr 6.29 10.33 11.92", "Sr 8.24 5.55 9.87", "O 2.63 8.31 9.84", "Sr 0.04 8.29 9.83", "O 5.44 0.10 9.82", "Sr 2.86 10.87 9.80", "Sr 5.50 2.64 9.77", "Sr 0.02 2.77 9.68", "O 6.87 4.13 8.10", "O 9.63 6.91 8.09", "Ti 2.84 8.17 8.08", "Ti 5.56 10.90 8.04", "O 9.59 4.18 8.03", "O 1.37 1.40 7.98", "O 1.34 9.68 7.92", "O 4.09 1.40 7.90", "O 6.94 6.82 7.90", "O 4.16 4.09 7.86", "O 4.09 9.66 7.84", "O 9.65 9.63 7.84", "O 1.31 4.10 7.82", "Ti 0.05 5.52 7.81", "O 9.68 1.47 7.81", "O 6.86 1.43 7.81", "O 1.32 6.91 7.81", "Ti 8.24 2.70 7.80", "Ti 8.22 8.26 7.80", "Ti 5.48 5.51 7.80", "Ti 10.99 10.97 7.78", "Ti 2.78 2.75 7.77", "O 4.15 6.85 7.77", "O 6.89 9.61 7.72", "Sr 2.75 5.57 6.02", "Sr 8.19 11.00 6.01", "Sr 2.83 10.91 6.01", "Sr 5.42 8.31 6.01", "Sr 8.25 5.51 6.00", "Sr 0.09 8.27 5.98", "Sr 5.48 2.66 5.97", "Sr 0.01 2.75 5.96", "O 5.57 5.45 5.95", "O 10.92 5.51 5.95", "O 8.31 8.19 5.95", "O 8.24 2.85 5.95", "O 2.73 2.74 5.93", "O 0.02 0.03 5.93", "O 5.49 0.03 5.88", "O 2.73 8.26 5.88"]}, "run_times": ["r²SCAN+rVV10 relaxation of the starting surface in our DFT code, with other functionals' single points (96 atoms): 449 s on 16 vCPUs (AMD EPYC).", "r²SCAN+rVV10 relaxations of a gas in our DFT code, with other functionals' single points, 6 runs (2 to 5 atoms): 93 to 800 s each on 8 vCPUs (AMD EPYC).", "relaxations with the treatment undone, on the learned potential PET-MAD-S (1.6): 201 s on 16 vCPUs (Intel Xeon).", "HSE06 single points in our DFT code, from r²SCAN+rVV10's states (96 atoms): 1,074 s on 32 vCPUs (Intel Xeon).", "basin hopping on the learned potentials PET-MAD-XS and PET-MAD-S (1.6), 2 runs (102 atoms): 2,177 to 2,347 s each on 16 vCPUs (AMD EPYC, Intel Xeon).", "random changes to structures, with no calculation, 2 runs: 6 to 8 s each on 4 vCPUs (Intel Xeon).", "relaxations with a learned potential, and not DFT, 5 runs (102 atoms): 2 to 41 s each on one shared H100.", "r²SCAN+rVV10 relaxations of a coverage's candidates in our DFT code, with other functionals' single points (102 atoms): 5,509 s on 16 vCPUs (Intel Xeon).", "r²SCAN+rVV10 relaxations of the surfaces that products leave behind, in our DFT code, with other functionals' single points (97 atoms): 2,484 s on 16 vCPUs (Intel Xeon).", "HSE06 single points in our DFT code, from r²SCAN+rVV10's states (102 atoms): 101 s on one H100."]}